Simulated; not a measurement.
{"formula": "Bi4O5F2", "space_group": "P-1", "property": "spin–orbit splittings at the band edges", "method": {"name": "r²SCAN with spin–orbit coupling", "program": "dft", "known_error": "In our tests on 11 semiconductors with no atom heavier than tellurium, r²SCAN's split-off energies were typically 5% under the measured ones (in Carrier and Wei, arXiv:cond-mat/0403409), while its gaps are usually too narrow, and its spin splittings have had only one test against measurement (Sakano et al., arXiv:1205.3005)."}, "notes": ["The bands, and so the gap, were made self-consistent with spin–orbit coupling, with no atom moved.", "The crystal has an inversion, which with time reversal keeps every level twofold, so no band's spins are split.", "Coordinates of k are in the reciprocal axes of the conventional cell.", "The remaining notes are on the crystal's structure and ground state.", "With spin–orbit coupling a gap in r²SCAN is usually too narrow, so it needn't be nearer the real one than the gap without."], "caution": "The crystal's structure or ground state is in some doubt; see the notes after the results.", "structure": {"cell": {"a": 5.459, "b": 5.768, "c": 7.121, "alpha": 109.94, "beta": 104.94, "gamma": 100.95}, "sites": [["Bi", "2i", 0.0893, 0.8445, 0.2367], ["Bi", "2i", 0.4618, 0.5796, 0.7796], ["O", "1a", 0, 0, 0], ["O", "2i", 0.2386, 0.191, 0.6328], ["O", "2i", 0.2495, 0.5142, 0.0063], ["F", "2i", 0.2629, 0.5419, 0.4017]], "relaxed_in": "r²SCAN", "starting_structure": "a calculated one from the Alexandria database"}, "values": {"r²SCAN_gap_without_the_coupling_eV": 2.87, "r²SCAN_gap_with_the_coupling_eV": 2.44, "valence_top_at": "zone-boundary point k = (0.5, −0.5, 0)", "conduction_bottom_at": "zone-boundary point k = (0, 0.5, 0)", "valence_spin_splitting_meV": 0, "valence_spin_splitting_coefficient_α_eV_Å": 0, "conduction_spin_splitting_meV": 0, "conduction_spin_splitting_coefficient_α_eV_Å": 0}, "ground_state": {"method": "r²SCAN", "program": "dft", "energy_above_hull_meV_per_atom": 95, "magnetic_order": "none"}, "notes_on_the_results": {"notes": ["Without the coupling, neither edge is a threefold level that lies clear of the other bands, so no split-off energy is given.", "The remaining notes are on the crystal's structure and ground state.", "Another structure of this formula, one from the Materials Project in space group P2_1, lies 73 meV per atom below the crystal.", "Without spin–orbit coupling, a wide gap in r²SCAN of an oxide of Bi is typically within about 10% of the measured edge of absorption."]}, "run_times": {"this_property": ["r²SCAN+SOC single point with band energies (11 atoms, 48 k-points, with a search for the band edges over many further k-points): 14 s on 16 vCPUs (Intel Xeon)."]}}